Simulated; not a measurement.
{"formula": "ScMn2Ge2", "space_group": "I4/mmm", "property": "orbital make-up of the electronic states", "method": {"name": "r²SCAN, with Löwdin's projections of the states", "program": "our DFT code", "known_error": "In our tests on 61 crystals, our DFT code and VASP agreed within 0.05 eV on a centre and 1 point on a share nine times in ten, but another choice of orbitals often changes a share by 10 to 60% of itself, and typically moves a centre by 0.1 eV, or by 0.3 for an early metal's d and 0.7 for a metal's p."}, "notes": ["Our DFT code projects the states on free atoms' orbitals, made orthogonal by Löwdin's method, and our own script averages over energy, so counts and shares are approximate.", "A shell's centre is the mean energy of the middle 80% of its filled states, over all its element's atoms, and its marks are the means around their 10% and 90% points. Its count includes its share of the bonds, so a formally empty shell has one too.", "Energies are from the Fermi level, and states are counted down to −12 eV, or −17 for Sc 3d, Ge 4s and Ge 4p. A shell may have gaps between its marks, so its centre is a mean and needn't be a level. Weight in a distant band can pull a mark far out, and the centre too.", "Densities of states are of both spins, and are converged to about 5%, except beside narrow peaks and in dips. Those at the Fermi level are averaged over about 0.1 eV, so beside a steep edge they take in its tail.", "The rest of the states lies in shells that aren't named, such as most elements' outer s, or in no orbital, as between the atoms. Most metals' empty p shells aren't projected on, so their neighbours' counts and shares take in part of that weight.", "The d shell of Sc is wide enough to take in part of the neighbours' states, so its weight in the filled states and at the Fermi level can be too high.", "The remaining notes are on the crystal's structure and ground state.", "r²SCAN can give a metal moments that are too large, or that the real one lacks, and can choose the wrong order.", "r²SCAN's large moments on Mn made several metals' volumes over 5% too large in our tests."], "caution": "The crystal's structure or ground state is in some doubt; see the notes after the results.", "values": {"filled_shells": {"Sc 3d": {"electrons_per_atom": 1.9, "centre_eV": -1.92, "lower_mark_eV": -6.3, "upper_mark_eV": -0.2}, "Mn 3d": {"electrons_per_atom": 5.7, "centre_eV": -2.73, "lower_mark_eV": -4.4, "upper_mark_eV": -0.7}, "Ge 4s": {"electrons_per_atom": 1.4, "centre_eV": -9.5, "lower_mark_eV": -11.2, "upper_mark_eV": -5.0}, "Ge 4p": {"electrons_per_atom": 3.4, "centre_eV": -3.51, "lower_mark_eV": -6.5, "upper_mark_eV": -1.1}}, "states_at_the_fermi_level_per_eV_per_atom": 0.68, "mean_states_per_eV_per_atom_in_ranges_from_the_fermi_level": {"−1.5 to 0 eV": 0.57, "−0.3 to 0 eV": 0.7, "0 to 0.3 eV": 0.56, "0 to 1.5 eV": 0.63}, "shares_at_the_fermi_level_percent": {"Mn 3d": 58, "Sc 3d": 22, "Ge 4p": 10, "Ge 4s": 1, "the rest": 9}, "states_at_the_fermi_level_per_eV_per_atom_of_its_element": {"Sc 3d": 0.73, "Mn 3d": 0.97, "Ge 4s": 0.02, "Ge 4p": 0.18}}, "structure": {"cell": {"a": 3.897, "c": 10.931}, "sites": [["Sc", "2a", 0, 0, 0], ["Mn", "4d", 0, 0.5, 0.25], ["Ge", "4e", 0, 0, 0.3897]], "relaxed_in": "r²SCAN", "starting_structure": "a calculated one from the Alexandria database"}, "ground_state": {"method": "r²SCAN", "program": "our DFT code", "energy_above_hull_meV_per_atom": 40, "magnetic_order": "antiferromagnetic"}, "notes_on_the_results": {"notes": ["Within 1.5 eV of the Fermi level the density of states, per eV and atom and averaged over about 0.1 eV, is highest (0.99) at the upper end of that range. Within 1.5 eV of the Fermi level it is lowest (0.31) at +0.40 eV.", "The remaining notes are on the crystal's structure and ground state.", "In its magnetic order, a distortion strains the crystal by up to 0.9% and shifts atoms by up to 0.03 Å, which is averaged out in the structure that is given."]}, "run_times": {"this_property": ["Our DFT code, r²SCAN single point with density of states (10 atoms, 500 k-points, 2,916-point k-mesh for the density of states, spin-polarised): 76 s on 16 vCPUs (AMD EPYC)."]}}